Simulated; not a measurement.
{"formula": "NaCl3", "space_group": "Pm-3n", "property": "plasma frequency and Fermi velocity", "method": {"name": "r²SCAN", "program": "The DFT code and BoltzTraP2 26.3.1", "known_error": "In our tests on 28 metals, its plasma frequencies missed the measured ones by 13% in the median and were mostly too high, most of all in the magnets Fe and FeSn, at 1.7 and 2.6 times the measured."}, "notes": ["BoltzTraP2 interpolated the bands from 330 irreducible k-points. The sums over the Fermi surface are at 300 K, without spin–orbit coupling. The plasma frequency is Drude's, unscreened. All electrons are taken to have one mean free path λ, which isn't calculated. Correlations that make electrons heavier are left out.", "These are the figures of the magnetic order that is given, and can change much with that order.", "The remaining notes are on the crystal's structure and ground state.", "A real form can lie above another if it is made at high pressure or temperature. DFT can also misrank two forms, as r²SCAN puts rutile above anatase, and hcp Co above bcc.", "Without a U, r²SCAN can turn an insulating oxide or halide with moments into a metal.", "r²SCAN can give a metal moments that are too large, or that the real one lacks, and can choose the wrong order."], "caution": "The crystal's structure or ground state is in some doubt; see the notes after the results.", "values": {"plasma_frequency_eV": 4.62, "rms_fermi_velocity_1e5_m_per_s": 6.83, "resistivity_times_mean_free_path_1e-16_ohm_m2": 18.7}, "structure": {"cell": {"a": 5.461}, "sites": [["Na", "2a", 0, 0, 0], ["Cl", "6c", 0.25, 0, 0.5]], "relaxed_in": "r²SCAN", "starting_structure": "a calculated one from the Materials Project"}, "ground_state": {"method": "r²SCAN", "program": "dft", "energy_above_hull_meV_per_atom": 325, "magnetic_order": "ferromagnetic", "kind_of_order_is_decided_in_this_method": false}, "notes_on_the_results": {"notes": ["The mean plasma frequency is 3.40 eV for the majority spin and 3.14 eV for the minority spin, which add in squares. In these sums the two spins have 0.12 and 0.24 states per eV and atom, with root-mean-square velocities of 8.66 and 5.69 × 10⁵ m/s. With one relaxation time, the current's spin polarisation is 8%, in favour of the majority spin.", "The remaining notes are on the crystal's structure and ground state.", "Another structure of this formula, one from OQMD in space group R-3m, lies 265 meV per atom below the crystal.", "The magnetic order is undecided, since the lowest states are too close to rank with confidence."]}, "run_times": {"this_property": ["r²SCAN single point with band energies (8 atoms, 9×9×9 k-mesh, bands at 28 k-points, spin-polarised): 20 s on 4 vCPUs (Intel Xeon).", "r²SCAN single point with band energies, 6 runs (8 atoms, 9×9×9 k-mesh, spin-polarised): from 6 s (bands at 140 k-points) to 20 s (bands at 320 k-points) on 16 vCPUs (Intel Xeon), summing to 71 s.", "BoltzTraP2, band interpolation and Boltzmann transport, 4 runs (8 atoms): from 26 s (12 bands, 28 irreducible k-points) to 40 s (13 bands, 60 irreducible k-points) on 4 vCPUs (Intel Xeon), summing to 2.4 min.", "Together these used 30 vCPU-minutes."]}}